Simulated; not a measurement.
{"formula": "Y2ScRu", "space_group": "Pnma", "property": "Mössbauer parameters", "of": {"nucleus": "99Ru"}, "method": {"name": "r²SCAN", "program": "dft", "known_error": "In our tests its isomer shifts missed 11 measured ones by 0.06 mm/s on average, of a range of 1.9."}, "notes": ["The parameters are for atoms at rest. Velocities are for the γ ray of 89.4 keV. The coupling is eQVzz, for the excited level's tabulated quadrupole moment Q of +231 mb (Stone, IAEA, INDC(NDS)-0833, 2021).", "The isomer shift is against Ru metal, from the density at the nucleus by a straight line that is fitted to the measured shifts of 11 sites. Four of those are complex ions, which we calculated in salts of our own choice. We haven't compared this nucleus's calculated couplings with measured ones.", "Where the asymmetry is near 1, the signs and Vzz's axis say little."], "structure": {"cell": {"a": 7.099, "b": 9.05, "c": 6.243}, "sites": [["Y", "8d", 0.1786, 0.0636, 0.1755], ["Sc", "4c", 0.0493, 0.25, 0.6372], ["Ru", "4c", 0.3838, 0.25, 0.4911]], "relaxed_in": "r²SCAN", "starting_structure": "a calculated one from the Alexandria database"}, "values": {"sites": {"Ru": {"isomer_shift_mm_per_s": 0.31, "quadrupole_coupling_mm_per_s": 0.41, "Vzz_1e21_V_per_m2": 5.31, "asymmetry": 0.88, "Vzz_axis": "along a"}}}, "ground_state": {"method": "r²SCAN", "program": "dft", "energy_above_hull_meV_per_atom": 21, "magnetic_order": "none"}, "notes_on_the_results": {"notes": ["By Löwdin's projections, Ru's d orbitals hold 7.66 electrons, and dxy + dx²−y² − (dxz + dyz)/2 − dz² is −0.03, with z along the axis of Vzz. These counts move charge from anions to cations, so they compare only between sites with like neighbours, and to about 0.03 electron. A positive imbalance makes Vzz more positive, but uneven p orbitals, which aren't counted, often outweigh it."]}, "run_times": {"this_property": ["r²SCAN single point with electric field gradients, 2 runs (16 atoms): 15 s (240 k-points) and 20 s (480 k-points) on 16 vCPUs (AMD EPYC).", "r²SCAN single point (16 atoms, 240 k-points): 22 s on 16 vCPUs (AMD EPYC).", "Together these used 15 vCPU-minutes."]}}